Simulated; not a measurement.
{"formula": "LiBO2", "space_group": "I-42d", "property": "point defect", "of": {"defect": "interstitial B"}, "method": {"name": "DD-RSH-CAM supercell at one k-point, with the atoms held where r²SCAN left them after a search in PBEsol, and corrected for its size", "program": "VASP 6.6.1, with our DFT code for the band gap and the permittivities, and pydefect 0.10.1 for the correction"}, "notes": ["Each charge's spin was chosen at a k-point that splits degenerate levels, and in PBEsol unless another came close there, so a higher one may be the true one. Only its likeliest places were calculated, so a lower one may have been missed. Only the nearest neighbours are listed, so longer bonds may be left out.", "In our tests on nine oxides of Zn, Cd or main-group metals, DD-RSH-CAM's gap was always wider than the measured one, by 0.7 eV on average. So this gap may be too wide, and levels may lie nearer one edge or both than is given.", "The remaining notes are on the crystal's structure and ground state.", "The measured crystal that matches it was made under high pressure, and may be only metastable at normal pressure.", "The gap in r²SCAN is typically 20 to 30% too narrow, by our tests."], "caution": "Some of these results are doubtful; see the notes after them.", "structure": {"cell": {"a": 4.177, "c": 6.535}, "sites": [["Li", "4a", 0, 0, 0], ["B", "4b", 0, 0, 0.5], ["O", "8d", 0.3412, 0.25, 0.125]], "relaxed_in": "r²SCAN", "starting_structure": "a measured one from the Crystallography Open Database"}, "values": {"host_band_gap_eV": 11.69, "stable_charges": [3, 1, -1, -2, -3], "further_charges_may_be_stable": true, "transition_levels": [{"charges": "+3/+1", "above_valence_band_eV": 5.2, "below_conduction_band_eV": 6.49}, {"charges": "+1/-1", "above_valence_band_eV": 7.3, "below_conduction_band_eV": 4.39}, {"charges": "-1/-2", "above_valence_band_eV": 8.89, "below_conduction_band_eV": 2.81}, {"charges": "-2/-3", "above_valence_band_eV": 9.65, "below_conduction_band_eV": 2.04}]}, "ground_state": {"method": "r²SCAN", "program": "our DFT code", "energy_above_hull_meV_per_atom": 0, "magnetic_order": "none"}, "notes_on_the_results": {"notes": ["Charges from +3 to −3 were calculated, in a supercell of 128 atoms whose images lie 10.6 Å apart. There, at one mean-value k-point, away from Γ, VASP relaxed about 47 defect structures with PBEsol, and then, with r²SCAN, the best at each charge that the defect held. A relaxation stops, often at its first step in the second functional, once it is predicted to gain under 4 meV more in the first or 8 meV in the second, and that gain is counted. One that runs out of steps may have up to 50 meV left. The size correction (after Kumagai and Oba) uses a static permittivity of 6.5 to 9.9 by axis.", "VASP then ran DD-RSH-CAM on seven of the defect's structures and on the perfect cell, with the atoms held. Those are the states that were stable in r²SCAN or might become so, and the hybrid hasn't tested any other charge. The valence-band top is the perfect cell's highest level, moved by r²SCAN's step from its k-point to the true top, and the gap of 11.7 eV is DD-RSH-CAM's by our DFT code. DD-RSH-CAM's share of exact exchange falls from 100% at short range to 36% at long range, which is the inverse of the crystal's electronic permittivity, and is half way between at 0.3 Å.", "As the Fermi level rises through the gap, the defect's charge goes from +3 to +1, then −1, then −2, then −3. (+3/+1) lies 5.20 eV above the valence-band top and 6.49 eV below the conduction-band bottom. It takes more than one electron at once (negative U), and there the charge +2 lies 1.70 eV higher. (+1/−1) lies 7.30 eV above the valence-band top and 4.39 eV below the conduction-band bottom. It takes more than one electron at once (negative U), and there the charge 0 lies 0.51 eV higher. (−1/−2) lies 8.89 eV above the valence-band top and 2.81 eV below the conduction-band bottom. (−2/−3) lies 9.65 eV above the valence-band top and 2.04 eV below the conduction-band bottom.", "At a charge of +3, it has 4 O at 1.43 to 1.50 Å. At a charge of +1, it has 2 O at 1.34 to 1.38 Å and 1 B at 1.55 Å, and one B atom has moved 0.8 Å away from it. At a charge of −1, it has 1 O at 1.31 Å, and one O atom has moved 1.3 Å away from it. At a charge of −2, with one unpaired electron and 53% of the atoms' spin on one B, it has 1 O at 1.44 Å and 2 B at 1.60 Å, and one O atom has moved 1.4 Å away from it. At a charge of −3, it has 1 O at 1.46 Å and 2 B at 1.48 to 1.59 Å, and one O atom has moved 1.4 Å away from it.", "At a charge of +1, DD-RSH-CAM leaves a force of 1.0 eV/Å, net of any in the perfect cell, on an atom, so that state might gain up to some tenths of an eV by relaxing.", "Where this defect's charge is −2 or −3, an atom has left its site, or a carrier lies some way off, so the defect has no clear centre. The size correction's point charge is then put at whichever of several places, among the defect's parts, makes the correction largest. One point charge describes so extended a defect only roughly, so those energies and their levels are less sure.", "The search started with this B in the crystal's open spaces, in a bond, and sharing a site with an atom of each element, though the outermost charges may have begun only in the open spaces. Where that left a charge with several likely forms, r²SCAN relaxed each, and chose among them. A lower form that none of the starts leads to isn't ruled out."], "on_the_method": {"known_error": "This sort of defect wasn't checked systematically, but donors' levels deeper than 0.1 eV were 0.4 eV from measured ones on average, and anion vacancies' 0.2 eV."}}, "run_times": {"this_property": ["Our DFT code, r²SCAN DFPT permittivity and Born charges with their ground state (8 atoms, 144 k-points, further k-points of its own for the field's response): 8 s on 4 vCPUs (AMD EPYC).", "Our DFT code, RPA@r²SCAN dielectric matrix at one q-point with its ground state (8 atoms, 2×2×2 k-mesh, 512 empty bands, 150 eV screening cutoff): 4 s on 4 vCPUs (Intel Xeon).", "Our DFT code, DD-RSH-CAM single point (8 atoms, 5×5×5 k-mesh): 8 s on 16 vCPUs (Intel Xeon).", "Our DFT code, DD-RSH-CAM's screened stand-in single point with band energies (8 atoms, 5×5×5 k-mesh, bands at 3 k-points): 24 s on 16 vCPUs (Intel Xeon).", "Our DFT code, r²SCAN single point (8 atoms, 144 k-points): 5 s on 4 vCPUs (AMD EPYC).", "Our DFT code, HSE06 single point with band energies (8 atoms, 5×5×5 k-mesh, bands at 3 k-points): 12 s on 16 vCPUs (AMD EPYC).", "Our DFT code, r²SCAN single point with band energies (8 atoms, 7×7×7 k-mesh, bands at 4 k-points): 5 s on 4 vCPUs (AMD EPYC).", "Our DFT code, r²SCAN DFPT Γ-point phonons, permittivity and Born charges with their ground state (8 atoms, 144 k-points, further k-points of its own for the field's response): 16 s on 4 vCPUs (AMD EPYC).", "pydefect, finite-size charge corrections, 59 runs: 2 to 5 s each on 4 vCPUs, summing to 2.9 min.", "Its runs, timed or not, include those on the perfect crystal, and the semilocal search for the defect's structures."]}}